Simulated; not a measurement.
{"formula": "RbKGa2H8", "space_group": "R-3", "property": "relaxed structure and formation energy", "method": {"name": "r²SCAN", "program": "dft", "known_error": "On compounds other than oxides and halides in our tests, it missed measured formation enthalpies by 0.06 eV per atom and volumes by 1.6% on average. Its competing phases and elements may have used any of our builds. Put on one zero, their energies agreed within 0.13 meV per atom in nine of ten, but about one magnetic run in fifty ended in another state."}, "notes": ["A learned potential took the relaxation's first steps, and DFT finished it. No distortion of lower symmetry was looked for, except any that an order of spins or orbitals brings, so the crystal may be unstable against one.", "The hull is built from a list of measured and predicted phases of these elements, in the same method. Most of those were relaxed by a learned potential and then loosely by DFT, which in a few left the potential's cell as it was.", "The formation energy leaves out zero-point energy, which matters with so much hydrogen.", "A label such as H1 counts that element's sites, in the structure's order.", "The formation energy is relative to bcc Rb, bcc K, α-Ga and H₂ molecules.", "Our list of phases has no other structure of this formula, so none was compared.", "The gap in r²SCAN is typically 20 to 30% too narrow, by our tests."], "structure": {"cell": {"a": 5.371, "c": 23.997}, "sites": [["Rb", "3a", 0, 0, 0], ["K", "3b", 0, 0, 0.5], ["Ga", "6c", 0, 0, 0.252], ["H", "6c", 0, 0, 0.3182], ["H", "18f", 0.021, 0.4446, 0.4363]], "relaxed_in": "r²SCAN", "before_relaxation": {"source": "a calculated one from the Alexandria database", "space_group": "R-3", "cell": {"a": 5.33, "c": 24.142}, "sites": [["Rb", "3a", 0, 0, 0], ["K", "3b", 0, 0, 0.5], ["Ga", "6c", 0, 0, 0.2511], ["H", "6c", 0, 0, 0.3175], ["H", "18f", 0.0146, 0.4454, 0.4372]]}}, "values": {"formation_energy_eV_per_atom": -0.246, "energy_above_hull_meV_per_atom": 13, "cohesive_energy_eV_per_atom": 2.41, "band_gap_eV": 5.39, "gap_is_direct": false, "least_direct_gap_eV": 5.54, "density_g_per_cm3": 2.26, "volume_Å3_per_atom": 16.65, "magnetic_order": "none", "dimensions_of_bonding": 3, "is_polar": false, "nearest_neighbours_Å": {"Ga–H": 1.58, "K–H": 2.79, "Rb–H": 2.99}, "neighbours": {"Rb": "12 H (6 at 2.99 and 6 at 3.12 Å) [distorted RbH₁₂ cuboctahedron]", "K": "6 H at 2.79 Å [KH₆ octahedron]", "Ga": "4 H (3 at 1.58 and 1 at 1.59 Å) [GaH₄ tetrahedron]", "H1": "1 Ga at 1.59 Å and 3 Rb at 3.12 Å", "H2": "1 Ga at 1.58 Å, 1 K at 2.79 Å and 1 Rb at 2.99 Å"}, "shortest_distances_of_other_pairs_Å": {"Rb–Ga": 3.66, "K–Ga": 3.72}, "lowest_mixture_of_other_formulas": [{"formula": "KGaH4", "space_group": "Pnma", "share_of_atoms": 0.5, "formation_energy_eV_per_atom": -0.255, "structure_is_from": "the Materials Project"}, {"formula": "RbGaH4", "space_group": "Pnma", "share_of_atoms": 0.5, "formation_energy_eV_per_atom": -0.262, "structure_is_from": "the Materials Project"}], "energy_above_that_mixture_meV_per_atom": 13}, "notes_on_the_results": {"notes": ["No moments survive from a start with parallel spins.", "The band gap is indirect, from Γ to the zone-boundary point k = (0, 0.5, 1). The least direct gap lies at a point near k = (0.01, 0.31, 1.4). Here k is in the reciprocal axes of the conventional cell."]}, "run_times": {"relaxation_and_ground_state": ["The learned potential PET-MAD, first guess at the structure, which DFT may not use (12 atoms): 21 s on 4 vCPUs (AMD EPYC).", "r²SCAN single point, 2 runs (12 atoms): 10 s (49 k-points, spin-polarised) and 12 s (196 k-points) on 4 vCPUs (Intel Xeon).", "r²SCAN relaxation (12 atoms, 49 k-points, 7 steps): 21 s on 4 vCPUs (Intel Xeon).", "r²SCAN single point with band energies, 3 runs (12 atoms, 49 k-points): from 11 s (bands at 15 k-points) to 14 s (bands at 40 k-points) on 4 vCPUs (Intel Xeon), summing to 37 s.", "Together these used 6.7 vCPU-minutes."]}}